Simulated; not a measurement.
{"formula": "SrMg2Sb2", "space_group": "P-3m1", "property": "Seebeck coefficient against doping and temperature", "of": {"carriers": "holes"}, "method": {"name": "Boltzmann equation at a constant relaxation time, on r²SCAN's bands with spin–orbit coupling and without rVV10", "program": "The DFT code and BoltzTraP2 26.3.1"}, "notes": ["BoltzTraP2 interpolated the bands from 457 k-points that symmetry leaves distinct, and misses further points near the edges by about 1 meV.", "Each mass is that of one parabolic band with as many holes and the same conductivity or Seebeck coefficient.", "The values without an axis are for grains of all orientations side by side.", "While one sign of carrier conducts, the coefficient depends on how the relaxation time changes with energy, and not on its length. The second set of values has scattering in proportion to the density of states, which in doped crystals missed measurements by more, nearly always falling short, and sometimes had the wrong sign.", "The highest power factor is sought among the dopings of 10¹⁷ to 10²¹ per cm³ that give the coefficient the carriers' own sign, and leave the Fermi level within 0.5 eV of the gap.", "Doping only moves the Fermi level in the static crystal's bands, which is crude at 10²¹ per cm³. Phonon drag and polarons are left out, and whether the crystal can be so doped or so heated isn't calculated.", "The remaining notes are on the crystal's structure and ground state.", "The gap in r²SCAN+rVV10 is typically 20 to 30% too narrow, by our tests.", "With spin–orbit coupling a gap in r²SCAN+rVV10 is usually too narrow, so it needn't be nearer the real one than the gap without."], "caution": "Some of these results are doubtful; see the notes after them.", "structure": {"cell": {"a": 4.708, "c": 7.821}, "sites": [["Sr", "1a", 0, 0, 0], ["Mg", "2d", "1/3", "2/3", 0.3723], ["Sb", "2d", "1/3", "2/3", 0.7429]], "relaxed_in": "r²SCAN+rVV10", "starting_structure": "a measured one from the Crystallography Open Database"}, "values": {"net_doping_per_cm3": [1e+18, 1e+19, 1e+20, 1e+21], "seebeck_coefficient_microvolt_per_K": {"300 K": [440, 246, 90, 26], "600 K": [534, 338, 158, 51], "900 K": [578, 395, 208, 77]}, "seebeck_coefficient_with_scattering_by_density_of_states_microvolt_per_K": {"300 K": [382, 194, 53, 4], "600 K": [474, 279, 105, 10], "900 K": [521, 331, 146, 19]}, "seebeck_coefficient_by_axis_microvolt_per_K": {"a": {"300 K": [440, 247, 90, 26], "600 K": [534, 338, 157, 52], "900 K": [572, 395, 208, 79]}, "c": {"300 K": [438, 246, 90, 26], "600 K": [534, 338, 159, 50], "900 K": [590, 396, 209, 73]}}, "conductivity_over_relaxation_time_1e18_per_ohm_m_s": {"300 K": [0.065, 0.64, 5.9, 40], "600 K": [0.059, 0.59, 5.5, 40], "900 K": [0.055, 0.54, 5.1, 38]}, "conductivity_over_relaxation_time_by_axis_1e18_per_ohm_m_s": {"a": {"300 K": [0.063, 0.63, 5.8, 39], "600 K": [0.058, 0.58, 5.4, 38], "900 K": [0.054, 0.53, 5.0, 37]}, "c": {"300 K": [0.067, 0.66, 6.1, 43], "600 K": [0.061, 0.61, 5.7, 42], "900 K": [0.056, 0.56, 5.3, 40]}}, "undoped_seebeck_coefficient_microvolt_per_K": {"600 K": -213, "900 K": -183}, "undoped_seebeck_coefficient_with_scattering_by_density_of_states_microvolt_per_K": {"600 K": 226, "900 K": 111}, "undoped_seebeck_coefficient_by_axis_microvolt_per_K": {"a": {"600 K": -400, "900 K": -318}, "c": {"600 K": 585, "900 K": 398}}, "undoped_conductivity_over_relaxation_time_1e18_per_ohm_m_s": {"600 K": 0.00014, "900 K": 0.01}, "undoped_conductivity_over_relaxation_time_by_axis_1e18_per_ohm_m_s": {"a": {"600 K": 0.00017, "900 K": 0.012}, "c": {"600 K": 8.1e-05, "900 K": 0.0058}}, "undoped_carriers_of_each_sign_per_cm3": {"600 K": 1000000000000000.0, "900 K": 7.8e+16}, "fermi_level_below_the_valence_band_top_eV": {"300 K": [-0.06, 0.0, 0.11, 0.42], "600 K": [-0.19, -0.07, 0.09, 0.41], "900 K": [-0.34, -0.16, 0.05, 0.39]}, "conductivity_mass_in_electron_masses": {"300 K": [0.44, 0.44, 0.48, 0.7], "600 K": [0.48, 0.48, 0.51, 0.71], "900 K": [0.52, 0.53, 0.55, 0.74]}, "seebeck_mass_in_electron_masses": {"300 K": [0.66, 0.66, 0.68, 0.86], "600 K": [0.69, 0.69, 0.71, 0.87], "900 K": [0.72, 0.72, 0.74, 0.89]}, "highest_power_factor_over_relaxation_time_1e10_W_per_m_K2_s": {"300 K": 5.1, "600 K": 14, "900 K": 25}, "doping_at_that_power_factor_per_cm3": {"300 K": 5e+19, "600 K": 1e+20, "900 K": 3e+20}, "seebeck_coefficient_at_that_power_factor_microvolt_per_K": {"300 K": 131, "600 K": 136, "900 K": 133}, "gap_of_these_bands_eV": 1.14}, "ground_state": {"method": "r²SCAN+rVV10", "program": "dft", "energy_above_hull_meV_per_atom": 0, "magnetic_order": "none"}, "notes_on_the_results": {"notes": ["The undoped crystal's own electrons and holes change the coefficient by 10 μV/K or more up to 10¹⁸ per cm³ at 900 K, and the second set's often at heavier doping and lower temperature too. Those values hang on the gap, and on giving electrons and holes the same relaxation time. r²SCAN usually makes a gap too narrow. HSE06 gives these bands a gap of 1.27 eV.", "The bands have a gap of 1.14 eV, against a gap of 1.34 eV without spin–orbit coupling.", "Within 0.3 eV of their top, the valence bands have maxima at Γ (one valley, shared by 2 bands).", "The undoped values hang on the gap, and the coefficient above all on the assumption that electrons and holes have the same relaxation time. At 600 and 900 K the two sets disagree even in its sign, so the bands alone don't settle it. At 600 and 900 K they hold only for a perfect crystal, since a real one's defects can outnumber so few carriers. At 600 K the coefficient can be tens of μV/K off, since the sums count no state over 18 kT from the Fermi level. At 300 K the gap is too wide for the sums to give them."], "on_the_method": {"known_error": "In our only tests with gaps over 1 eV in r²SCAN, on three oxides and TiCoSb, whose gaps reach 2.2 eV, it fell short of all 14 measured coefficients, typically by a third."}}, "run_times": {"this_property": ["r²SCAN single point, 2 runs (5 atoms): 5 s (75 k-points) and 7 s (288 k-points) on 4 vCPUs (AMD EPYC).", "r²SCAN single point with band energies, 2 runs (5 atoms, 75 k-points): 6 s (bands at 22 k-points) and 9 s (bands at 68 k-points) on 4 vCPUs (AMD EPYC).", "r²SCAN+SOC single point with band energies (5 atoms, 75 k-points, bands at 38 k-points): 16 s on 4 vCPUs (AMD EPYC).", "r²SCAN+SOC single point with band energies, 3 runs (5 atoms, 75 k-points): from 12 s (bands at 113 k-points) to 18 s (bands at 212 k-points) on 16 vCPUs (AMD EPYC), summing to 45 s.", "BoltzTraP2, band interpolation and Boltzmann transport (5 atoms, 6 bands, 457 irreducible k-points): 18 s on 4 vCPUs (Intel Xeon).", "BoltzTraP2, band interpolation and search for valleys (5 atoms, 6 bands, 457 irreducible k-points): 16 s on 4 vCPUs (Intel Xeon).", "Together these used 17 vCPU-minutes."]}}